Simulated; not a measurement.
{"formula": "Ti2Mn4Zn3C3", "space_group": "C2/c", "property": "Bader charges", "method": {"name": "r²SCAN, with Bader's analysis of the density", "program": "our DFT code", "known_error": "In our tests on over 100 crystals, our DFT code's and VASP's mean charges of an element differed by 0.01 e in the median, and by about 0.3 e at most, in perchlorates, where our DFT code's match a calculation with all the electrons."}, "notes": ["A Bader charge is not an oxidation state: in a salt it's usually smaller, and in an alloy it also counts how the atoms share the space.", "Our own script averages the atoms' charges, and gives any maximum of the density on a bond between two like atoms of a non-metal or metalloid to those atoms.", "Electrons between the atoms, as in an electride, count as an atom's unless the density has a maximum there.", "The remaining notes are on the crystal's structure and ground state.", "r²SCAN can give a metal moments that are too large, or that the real one lacks, and can choose the wrong order."], "caution": "The crystal's structure or ground state is in some doubt; see the notes after the results.", "values": {"mean_charges_e": {"Ti": 1.58, "Mn": 0.75, "Zn": -0.44, "C": -1.62}, "mean_basin_volumes_Å3": {"Ti": 10.1, "Mn": 10.6, "Zn": 16.6, "C": 10.7}}, "structure": {"cell": {"a": 8.873, "b": 5.068, "c": 13.166, "beta": 103.16}, "sites": [["Ti", "8f", 0.0498, 0.0828, 0.9021], ["Mn", "8f", 0.1118, 0.4164, 0.0826], ["Mn", "8f", 0.2223, 0.4171, 0.4174], ["Zn", "4e", 0, 0.468, 0.25], ["Zn", "8f", 0.2239, 0.139, 0.2503], ["C", "4c", 0.25, 0.25, 0], ["C", "8f", 0.0821, 0.2466, 0.5]], "relaxed_in": "r²SCAN", "starting_structure": "a calculated one from the Open Quantum Materials Database"}, "ground_state": {"method": "r²SCAN", "program": "our DFT code", "energy_above_hull_meV_per_atom": 108, "magnetic_order": "antiferromagnetic", "kind_of_order_is_decided_in_this_method": false}, "notes_on_the_results": {"notes": ["The remaining notes are on the crystal's structure and ground state.", "The magnetic order is undecided, since the lowest states are too close to rank with confidence."]}, "run_times": {"this_property": ["Our DFT code, r²SCAN single point with Bader charges (24 atoms, 300 k-points, spin-polarised): 5.9 min on 16 vCPUs (Intel Xeon)."]}}